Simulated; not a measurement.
{"formula": "C15H12N2O2", "space_group": "P-1", "property": "relaxed structure and formation energy", "method": {"name": "r²SCAN+rVV10", "program": "dft", "known_error": "On molecular and organic crystals with hydrogen in our tests, none with a Hubbard U, it put 14 formation energies 0.1 eV per atom below their measured enthalpies, and made volumes 5% too small, on average. Its competing phases and elements may have used any of our builds. Put on one zero, their energies agreed within 0.13 meV per atom in nine of ten, but about one magnetic run in fifty ended in another state."}, "notes": ["The hull is built from a list of measured and predicted phases of these elements, in the same method. Most of those were relaxed by a learned potential and then loosely by DFT, which in a few left the potential's cell as it was.", "The formation energy leaves out zero-point energy, which matters with so much hydrogen.", "The cohesive energy is relative to free atoms, and not to free molecules.", "An organic compound can lie far above the hull and still keep, since its bonds change only over high barriers.", "The groups are judged by their atoms' distances, and leave out bonds to metals.", "A label such as C1 counts that element's sites, in the structure's order.", "The formation energy is relative to graphite, H₂ molecules, O₂ molecules and N₂ molecules.", "Our list of phases has no other structure of this formula, so none was compared.", "In a crystal of molecules, the gap in r²SCAN+rVV10 was typically 35 to 45% narrower than by G₀W₀ in our tests."], "values": {"formation_energy_eV_per_atom": -0.133, "energy_above_hull_meV_per_atom": 192, "cohesive_energy_eV_per_atom": 5.26, "band_gap_eV": 2.95, "gap_is_direct": false, "least_direct_gap_eV": 2.97, "density_g_per_cm3": 1.43, "volume_Å3_per_atom": 9.44, "magnetic_order": "none", "covalent_groups_of_non_metals_per_formula_unit": {"C15H12N2O2": 1}, "dimensions_of_bonding": 0, "is_polar": false, "nearest_neighbours_Å": {"C–H": 1.08, "C–O": 1.21, "C–N": 1.33, "C–C": 1.38}, "neighbours": {"C1, C2, C3, C8, C10, C11 and C14": "1 H at 1.08 to 1.09 Å and 2 C at 1.38 to 1.40 Å (C–C–C 117 to 121°)", "C4 and C13": "1 O at 1.21 Å, 1 N at 1.40 Å and 1 C at 1.48 Å", "C5 and C7": "3 C at 1.38 to 1.48 Å", "C6": "2 H at 1.09 Å (108° apart) and 2 C at 1.50 and 1.53 Å (C–C–C 112°)", "C9": "1 N at 1.34 Å and 2 C at 1.39 and 1.50 Å", "C12": "2 H at 1.09 Å (109° apart), 1 N at 1.45 Å and 1 C at 1.53 Å (N–C–C 112°)", "C15": "1 H at 1.09 Å, 1 N at 1.33 Å and 1 C at 1.39 Å (N–C–C 124°)", "H1, H2, H3, H4, H5, H6, H7, H8, H9, H10, H11 and H12": "1 C at 1.08 to 1.09 Å", "O1 and O2": "1 C at 1.21 Å", "N1": "3 C (2 at 1.40 and 1 at 1.45 Å)", "N2": "2 C at 1.33 and 1.34 Å (118° apart)"}, "lowest_mixture_of_other_formulas": [{"formula": "C", "share_of_atoms": 0.468}, {"formula": "NH3·H2O", "space_group": "Pbca", "share_of_atoms": 0.452, "formation_energy_eV_per_atom": -0.675}, {"formula": "CH4", "space_group": "I-43m", "share_of_atoms": 0.081, "formation_energy_eV_per_atom": -0.258, "structure_is_from": "the Materials Project"}], "energy_above_that_mixture_meV_per_atom": 192}, "structure": {"cell": {"a": 5.261, "b": 10.009, "c": 11.976, "alpha": 69.18, "beta": 86.94, "gamma": 83.46}, "sites": [["C", "2i", 0.0025, 0.1457, 0.0272], ["C", "2i", 0.0454, 0.0795, 0.1489], ["C", "2i", 0.0375, 0.4283, 0.2179], ["C", "2i", 0.0672, 0.6984, 0.4172], ["C", "2i", 0.0909, 0.5925, 0.3555], ["C", "2i", 0.1082, 0.9669, 0.6386], ["C", "2i", 0.1203, 0.3789, 0.7178], ["C", "2i", 0.1519, 0.4601, 0.7873], ["C", "2i", 0.144, 0.9004, 0.771], ["C", "2i", 0.2284, 0.7716, 0.0108], ["C", "2i", 0.2495, 0.3999, 0.291], ["C", "2i", 0.2579, 0.0978, 0.5823], ["C", "2i", 0.2818, 0.2534, 0.7058], ["C", "2i", 0.2789, 0.4821, 0.3616], ["C", "2i", 0.4058, 0.7587, 0.9241], ["H", "2i", 0.0199, 0.3625, 0.1643], ["H", "2i", 0.0944, 0.0004, 0.3811], ["H", "2i", 0.148, 0.1325, 0.9632], ["H", "2i", 0.1748, 0.8872, 0.5975], ["H", "2i", 0.2234, 0.0143, 0.1817], ["H", "2i", 0.2454, 0.1368, 0.4851], ["H", "2i", 0.2719, 0.7203, 0.1047], ["H", "2i", 0.3174, 0.438, 0.8436], ["H", "2i", 0.3942, 0.3134, 0.291], ["H", "2i", 0.4442, 0.4584, 0.4184], ["H", "2i", 0.4588, 0.0709, 0.6072], ["H", "2i", 0.411, 0.305, 0.0503], ["O", "2i", 0.2102, 0.7121, 0.4879], ["O", "2i", 0.4778, 0.1919, 0.7571], ["N", "2i", 0.1616, 0.2152, 0.6219], ["N", "2i", 0.3672, 0.8212, 0.807]], "relaxed_in": "r²SCAN+rVV10", "before_relaxation": {"source": "a measured one from the Crystallography Open Database", "space_group": "P-1", "cell": {"a": 5.368, "b": 10.114, "c": 12.195, "alpha": 69.05, "beta": 87.13, "gamma": 82.37}, "sites": [["C", "2i", 0, 0.1459, 0.0298], ["C", "2i", 0.0424, 0.0813, 0.1497], ["C", "2i", 0.0445, 0.4276, 0.2235], ["C", "2i", 0.0682, 0.7002, 0.4151], ["C", "2i", 0.0938, 0.5932, 0.3556], ["C", "2i", 0.111, 0.9651, 0.6419], ["C", "2i", 0.1144, 0.3787, 0.7165], ["C", "2i", 0.144, 0.4608, 0.7834], ["C", "2i", 0.1447, 0.8986, 0.7732], ["C", "2i", 0.228, 0.7723, 0.0093], ["C", "2i", 0.2535, 0.3998, 0.2951], ["C", "2i", 0.256, 0.0941, 0.5873], ["C", "2i", 0.2767, 0.2516, 0.7066], ["C", "2i", 0.2811, 0.4824, 0.3631], ["C", "2i", 0.4035, 0.7584, 0.9261], ["H", "2i", 0.0314, 0.3687, 0.1776], ["H", "2i", 0.0762, 0.004, 0.3777], ["H", "2i", 0.1247, 0.1331, 0.9729], ["H", "2i", 0.1809, 0.8899, 0.6051], ["H", "2i", 0.2011, 0.0266, 0.1793], ["H", "2i", 0.2497, 0.1271, 0.5002], ["H", "2i", 0.2704, 0.7271, 0.0925], ["H", "2i", 0.2966, 0.4352, 0.833], ["H", "2i", 0.379, 0.3242, 0.2964], ["H", "2i", 0.4285, 0.4631, 0.4121], ["H", "2i", 0.4368, 0.0669, 0.6109], ["H", "2i", 0.4382, 0.3027, 0.0506], ["O", "2i", 0.2071, 0.7134, 0.4848], ["O", "2i", 0.4719, 0.1917, 0.7569], ["N", "2i", 0.1582, 0.2124, 0.6257], ["N", "2i", 0.3673, 0.8196, 0.81]]}}, "measured": ["Measured at 100 K: a = 5.368 Å, b = 10.114 Å, c = 12.195 Å, α = 69.05°, β = 87.13° and γ = 82.37° (Mullice et al., Dalton Transactions, 2009; COD 7001921). The relaxed volume is 4.5% smaller. In the measured cell, the relaxed fractional coordinates put every atom but H within 0.08 Å of its measured place, and every H within 0.21 Å. A measured place of H is often rough, above all where it was found with X-rays, which hardly see H and put it too near the atom that it is bonded to."], "notes_on_the_results": {"notes": ["DFT reaches this structure both by itself and after a learned potential has taken the relaxation's first steps. No distortion of lower symmetry was looked for, except any that an order of spins or orbitals brings, so the crystal may be unstable against one.", "The strongest bonds, judged by their lengths, form separate C₁₅H₁₂O₂N₂ groups, and the shortest contact between those is H–N at 2.31 Å. Between atoms other than H it is C–O at 3.12 Å.", "No moments survive from a start with parallel spins.", "The band gap is indirect, from the zone-boundary point k = (0, 0.5, 0) to the zone-boundary point k = (0.5, 0.5, 0). The least direct gap lies at the zone-boundary point k = (0.5, 0.5, 0). Here k is in the reciprocal axes of the conventional cell."]}, "run_times": {"relaxation_and_ground_state": ["The learned potential PET-MAD, first guess at the structure, which DFT may not use (62 atoms): 22 s on 4 vCPUs (Intel Xeon).", "r²SCAN+rVV10 single point, 2 runs (62 atoms, 24 k-points, spin-polarised): 23 to 31 s each on 16 vCPUs (Intel Xeon).", "r²SCAN+rVV10 relaxation, 4 runs (62 atoms): from 20 s (12 k-points, 10 steps) to 32 s (24 k-points, 14 steps) on 16 vCPUs (Intel Xeon), summing to 1.9 min.", "r²SCAN+rVV10 single point with band energies, 2 runs (62 atoms, 24 k-points): 21 s (bands at 82 k-points) and 29 s (bands at 45 k-points) on 16 vCPUs.", "Together these used 60 vCPU-minutes."]}}